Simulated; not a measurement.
{"formula": "Mn6Ge2B", "space_group": "P-62m", "property": "dilute substitutional solute", "of": {"solute": "Se"}, "method": {"name": "r²SCAN supercell, relaxed in a fixed cell and corrected for its strain", "program": "dft", "known_error": "In pure non-magnetic metals, plain r²SCAN missed 22 measured heats of solution by 0.13 eV on average and up to 0.5, 32 changes of volume by 0.6 Å³ and up to 3.8, with transition metals' the worst, and 18 bindings with a vacancy by 0.07 eV and up to 0.2, and all three heats at saturation were 0.3 to 0.7 eV too high; no compound was checked; no magnet was checked in this functional."}, "notes": ["One atom of Se took the place of one of Ge or B or Mn in a ferromagnetic supercell of 81 atoms that repeats every 9.5 Å, and the atoms were relaxed in the fixed cell. Each of four unlike sites was calculated.", "An element's sites are numbered in the order in which the structure lists them.", "The remaining notes are on the crystal's structure and ground state.", "r²SCAN can give a metal moments that are too large, or that the real one lacks, and can choose the wrong order.", "r²SCAN's large moments on Mn made several metals' volumes over 5% too large in our tests."], "structure": {"cell": {"a": 6.468, "c": 3.176}, "sites": [["Mn", "3f", 0.2347, 0, 0], ["Mn", "3g", 0.6109, 0, 0.5], ["Ge", "2c", "1/3", "2/3", 0], ["B", "1b", 0, 0, 0.5]], "relaxed_in": "r²SCAN", "starting_structure": "a guess, made by putting other elements into another crystal's structure, and relaxing or resizing it with learned potentials"}, "values": {"replaces": "Ge", "heat_of_solution_from_its_element_eV": -0.49, "chemical_potential_of_the_replaced_atom_for_that_heat_from_its_element_eV": -0.48, "heat_of_solution_at_saturation_eV": 1.35, "change_of_volume_Å3_per_solute_atom": 0.5}, "ground_state": {"method": "r²SCAN", "program": "dft", "energy_above_hull_meV_per_atom": 21, "magnetic_order": "ferromagnetic"}, "notes_on_the_results": {"notes": ["Its heat of solution on Ge is −0.49 eV, counted from trigonal Se (space group P3_121), so dissolving it gives off heat. By these energies the host lies above a mixture of other phases, and so can't grow in equilibrium. The conditions that those would set stand in for its growth, and of them the one that favours the solute most is taken, with a chemical potential, counted from the element at 0 K, of −0.48 eV for Ge, in equilibrium with solid Mn₅Ge₂ from the Materials Project and solid Mn₄Ge from our own calculations. The heat would be −0.35 eV on B, 1.91 eV on Mn2 and 2.08 eV on Mn1, in the growth that favours each. So those differences needn't be site preferences. The Se prefers the site of Ge to that of B by 0.14 eV where the host is grown poorest in Ge or B, and the site of Ge to that of B by 0.07 eV where it is poorest in Mn. At saturation the heat on Ge is 1.35 eV, with chemical potentials, counted from the elements at 0 K, of −1.84 eV for Se and −0.48 eV for Ge, in equilibrium with solid Mn₅Ge₂ from the Materials Project, solid MnSe from the Materials Project and solid Mn₄Ge from our own calculations. That heat depends on how stable solid Mn₄Ge really is, for which only a predicted structure was used. The higher the heat at saturation, the less dissolves. The host lies 21 meV per atom above its competing phases of other formulas, and is taken as level with them for the chemical potentials, which is a convention: setting them by the host and some of those phases could move a heat by many times that much.", "With the Se on Ge, relaxing moves the nearest atoms: 9 Mn by 0.02 Å outwards. The Se stays on the site, and as nearest neighbours has 9 Mn at 2.54 to 2.57 Å. By the cell's stress and the host's bulk modulus, each atom of Se would swell the crystal by 0.5 Å³, or 4% of a mean atom's volume. The Se has next to no moment. It changes the crystal's net moment by −0.12 μB.", "On B the Se would change the volume by +8.8 Å³, and has 9 Mn at 2.38 to 2.58 Å. On Mn2 it would change the volume by +7.6 Å³, ends 0.59 Å off the site, and has 1 B at 2.24 Å and 4 Mn at 2.40 Å. On Mn1 it would change the volume by +6.2 Å³, and has 2 B at 2.34 Å, 6 Mn at 2.50 to 2.70 Å and 2 Ge at 2.89 Å.", "No site between the atoms was calculated. Each cell was relaxed again after the Se had been pushed 0.3 Å off its place, so that no symmetry could hold it. That gained no more than 0.02 eV. A lower form may still have been missed. Zero-point motion and the entropy of vibrations are left out."]}, "run_times": {"this_property": ["Choice of a supercell: 2 s on 16 vCPUs (Intel Xeon).", "r²SCAN single point, 7 runs (spin-polarised): from 21 s (9 atoms, 1,350 k-points) to 7.9 min (81 atoms, 150 k-points) on 16 vCPUs, summing to 27 min.", "r²SCAN relaxation in a fixed cell, 12 runs (81 atoms, 3×3×3 k-mesh, spin-polarised): from 85 s (4 steps) to 7.0 min (6 steps) on 16 vCPUs, summing to 47 min.", "Together these used 20 vCPU-hours.", "Its runs, timed or not, include those on the perfect crystal, but not any shared ones behind its elements' energies and its competing phases."]}}